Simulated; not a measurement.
{"material": "amorphous Hf₅₅Al₄₅ oxide", "family": "amorphous high-κ oxides", "design": {"base": "Al", "second": "Hf", "second_percent": 55, "third": null, "third_percent": 0, "fourth": null, "fourth_percent": 0, "nitrogen": 0}, "nominal_atomic_percent": {"Al": 16.22, "Hf": 19.82, "O": 63.96}, "method": "One cell of this glass, which learned potentials quenched from the melt and DFT then relaxed. One cell's values scatter about the glass's. Springs kept the hot anions from pairing. So fast a quench leaves more disorder than a real glass has, and the composition may really crystallise or unmix. VASP then calculated the cells in r²SCAN+rVV10 at one k-point, without spin. A cell counts as relaxed if no force is over 0.15 eV/Å. A learned potential proposes how the ions follow a strain or a field, and directions in which it slides are pinned. That can leave one cell's modulus a fifth too high. The moduli are Voigt's averages, an upper bound. Neighbours are counted within 1.32 times the cation's usual distance to its three nearest anions, and their means are over the cations. The mean bond length averages each kind of bond's median. The formation energy is from the elements' crystals and molecules, whose runs had their own cutoff and k-meshes, with no correction. The electrons' responses are plain r²SCAN's. The spectrum is of independent electrons on a finer mesh, with the empty bands raised by HSE06's shift. Tauc's line is fitted where α is 30,000 to 200,000 per cm, and no gap is given where it ends well below the cells' lowest transitions. The index is at 633 nm, from ε∞ in a finite field, with that spectrum's dispersion.", "check_against_measurements": {"summary": "Against measurements on dense films and bulk glasses of oxides and oxynitrides, this method's mean error, and its root-mean-square error in a change, were: density 1% low and 5% (45 cases); Young's modulus 18% low and 21% (29 cases); index 1% high and 3% (34 cases); dielectric constant κ 3% low and 37% (76 cases); Tauc gap 13% low and 23% (31 cases, and 1 with no value). Over amorphous materials of all sorts, they were 1% high and 2% for 50 bond lengths, and 1% high and 13% for 53 coordination numbers. No formation energy or thermal conductivity was compared.", "properties": {"density": {"bar": "met", "least_change_taken_as_resolved": "12%"}, "Young's modulus": {"bar": "missed, with an error in a change of 21% (23% among films), against a bar of 11% and 64% for predicting no change", "least_change_taken_as_resolved": "26%"}, "refractive index": {"bar": "missed, with an error in a change of 4.1% among films, against a bar of 3.5% and 19% for predicting no change", "least_change_taken_as_resolved": "7%"}, "dielectric constant κ": {"bar": "missed, with an error in a change of 37% (45% among films), against a bar of 15% and 90% for predicting no change", "least_change_taken_as_resolved": "57%"}, "Tauc gap": {"bar": "missed, with an error in a change of 23%, against a bar of 9% and 39% for predicting no change", "least_change_taken_as_resolved": "26%"}, "mean bond length": {"bar": "missed, with an error in a change of 2.7% among films, against a bar of 2% and 22% for predicting no change", "least_change_taken_as_resolved": "4%"}, "mean coordination number": {"bar": "missed, with an error in a change of 13% (15% among films), against a bar of 10% and 69% for predicting no change", "least_change_taken_as_resolved": "17%"}}}, "atoms_in_the_cell": {"Al": 16, "Hf": 20, "O": 64}, "density_g_per_cm3": 7.568, "youngs_modulus_gpa": 193.256, "mean_coordination": 5.917, "mean_bond_length_angstrom": 2.021, "formation_energy_ev_per_atom": -3.544, "static_dielectric_constant": 16.687, "refractive_index": 1.98, "tauc_gap_ev": 5.55, "bulk_modulus_gpa": 159.793, "shear_modulus_gpa": 74.419, "electronic_dielectric_constant": 3.824, "hse06_gap_between_levels_at_gamma_ev": 5.413, "failures": [], "structure_from_the_learned_potential": {"cubic_cell_side_angstrom": 10.346, "positions_angstrom": {"Al": [[1.509, 9.074, 1.657], [5.65, 1.325, 5.339], [5.857, 3.789, 4.278], [0.698, 6.815, 3.232], [9.202, 7.241, 7.791], [7.806, 6.338, 3.794], [7.474, 1.126, 1.229], [9.05, 9.044, 10.22], [6.522, 3.335, 10.126], [8.271, 3.868, 2.321], [1.899, 7.349, 7.42], [4.39, 1.028, 0.875], [1.375, 10.196, 8.806], [10.164, 5.675, 5.695], [1.993, 2.765, 9.532], [8.832, 0.715, 8.152]], "Hf": [[4.064, 6.357, 2.508], [7.368, 6.371, 0.354], [5.299, 9.106, 2.816], [4.58, 5.34, 9.184], [3.969, 9.375, 6.49], [5.155, 6.479, 5.885], [4.24, 2.995, 7.111], [2.837, 1.171, 3.922], [2.692, 4.206, 4.447], [0.473, 9.344, 5.565], [0.7, 2.069, 1.906], [0.713, 2.529, 6.583], [3.804, 8.167, 10.296], [1.223, 6.063, 10.25], [9.582, 3.691, 9.723], [7.442, 9.362, 5.693], [6.307, 9.149, 8.962], [8.949, 1.885, 4.393], [7.517, 4.036, 7.253], [8.875, 9.315, 2.692]], "O": [[4.638, 1.034, 6.798], [1.799, 9.178, 7.382], [9.842, 3.417, 2.881], [9.581, 6.102, 4.052], [7.339, 1.017, 5.3], [0.217, 1.965, 10.328], [6.709, 5.421, 4.851], [0.981, 7.185, 1.507], [5.64, 7.239, 9.534], [1.833, 1.487, 8.216], [7.761, 0.003, 10.148], [8.842, 5.736, 6.904], [2.871, 6.748, 8.828], [4.218, 0.475, 2.56], [1.016, 4.432, 5.554], [1.652, 0.37, 2.421], [5.643, 7.352, 1.677], [4.755, 7.478, 4.093], [9.136, 10.053, 4.568], [5.983, 8.229, 6.719], [0.491, 3.749, 8.192], [9.053, 1.079, 2.325], [4.323, 9.28, 8.482], [0.623, 1.564, 4.534], [8.123, 7.825, 9.094], [8.253, 7.978, 1.214], [5.831, 5.516, 7.547], [2.203, 5.954, 3.516], [8.044, 2.976, 0.79], [0.472, 8.534, 3.577], [7.277, 3.041, 3.492], [7.683, 5.509, 2.234], [3.373, 6.097, 0.607], [7.719, 4.679, 9.228], [7.351, 10.221, 7.614], [9.979, 0.78, 6.734], [6.975, 10.18, 2.424], [0.437, 7.008, 8.551], [3.448, 7.408, 6.439], [7.526, 8.067, 3.978], [4.577, 4.677, 3.375], [8.397, 2.432, 8.409], [2.617, 2.494, 5.8], [2.282, 2.912, 2.963], [1.286, 4.109, 0.295], [4.641, 2.323, 4.293], [0.831, 7.157, 5.963], [2.094, 9.282, 10.199], [5.686, 3.233, 8.576], [5.337, 9.914, 4.846], [3.261, 8.396, 1.997], [3.21, 3.892, 8.646], [6.098, 3.136, 6.031], [3.976, 4.732, 5.94], [5.746, 4.837, 0.398], [5.107, 9.717, 0.411], [2.989, 1.851, 0.323], [9.025, 3.27, 5.904], [5.912, 1.897, 0.686], [9.089, 8.467, 6.522], [2.495, 9.906, 5.111], [9.529, 5.597, 0.184], [10.18, 9.462, 1.153], [9.97, 9.897, 8.937]]}}, "structure_relaxed_by_dft": {"cubic_cell_side_angstrom": 10.331, "positions_angstrom": {"Al": [[1.514, 9.066, 1.652], [5.646, 1.325, 5.337], [5.862, 3.773, 4.287], [0.706, 6.802, 3.226], [9.196, 7.24, 7.785], [7.803, 6.327, 3.795], [7.464, 1.133, 1.227], [9.037, 9.03, 10.196], [6.505, 3.341, 10.116], [8.27, 3.869, 2.315], [1.898, 7.328, 7.41], [4.36, 1.038, 0.877], [1.369, 10.177, 8.793], [10.147, 5.649, 5.689], [1.952, 2.764, 9.5], [8.806, 0.719, 8.149]], "Hf": [[4.061, 6.345, 2.499], [7.346, 6.372, 0.355], [5.286, 9.105, 2.808], [4.572, 5.329, 9.167], [3.968, 9.347, 6.472], [5.148, 6.459, 5.87], [4.211, 2.966, 7.118], [2.823, 1.166, 3.929], [2.709, 4.2, 4.455], [0.476, 9.322, 5.558], [0.751, 2.099, 1.85], [0.708, 2.526, 6.572], [3.804, 8.152, 10.277], [1.229, 6.025, 10.24], [9.545, 3.682, 9.706], [7.437, 9.358, 5.674], [6.295, 9.147, 8.951], [8.952, 1.884, 4.376], [7.494, 4.06, 7.23], [8.875, 9.312, 2.683]], "O": [[4.63, 1.012, 6.788], [1.799, 9.155, 7.375], [9.844, 3.401, 2.853], [9.576, 6.085, 4.043], [7.331, 1.018, 5.268], [0.204, 1.938, 10.264], [6.733, 5.395, 4.874], [0.983, 7.165, 1.501], [5.629, 7.233, 9.515], [1.843, 1.478, 8.187], [7.755, 0.021, 10.119], [8.838, 5.731, 6.908], [2.88, 6.729, 8.809], [4.205, 0.484, 2.555], [1.026, 4.42, 5.557], [1.631, 0.376, 2.427], [5.617, 7.355, 1.651], [4.769, 7.465, 4.084], [9.136, 10.045, 4.56], [5.964, 8.212, 6.683], [0.517, 3.747, 8.208], [9.047, 1.076, 2.306], [4.315, 9.258, 8.466], [0.633, 1.562, 4.551], [8.102, 7.816, 9.074], [8.224, 7.984, 1.202], [5.845, 5.528, 7.538], [2.212, 5.945, 3.515], [8.021, 2.971, 0.793], [0.472, 8.516, 3.569], [7.275, 3.04, 3.483], [7.668, 5.505, 2.236], [3.36, 6.071, 0.599], [7.694, 4.678, 9.224], [7.331, 10.209, 7.59], [9.941, 0.794, 6.724], [6.963, 10.168, 2.413], [0.444, 6.996, 8.55], [3.438, 7.377, 6.423], [7.529, 8.055, 3.962], [4.593, 4.694, 3.415], [8.365, 2.442, 8.391], [2.613, 2.484, 5.785], [2.297, 2.913, 2.972], [1.257, 4.064, 0.355], [4.631, 2.327, 4.296], [0.825, 7.139, 5.956], [2.097, 9.276, 10.182], [5.654, 3.255, 8.573], [5.33, 9.908, 4.831], [3.256, 8.381, 1.999], [3.185, 3.878, 8.654], [6.087, 3.115, 6.036], [3.982, 4.706, 5.969], [5.729, 4.839, 0.414], [5.092, 9.718, 0.405], [2.928, 1.848, 0.348], [9.015, 3.283, 5.888], [5.888, 1.901, 0.683], [9.074, 8.458, 6.514], [2.487, 9.868, 5.094], [9.515, 5.588, 0.186], [10.174, 9.44, 1.136], [9.95, 9.866, 8.903]]}}, "run_times": ["melt and quench on the learned potential PET-MAD-S 1.6, 4 runs (97 to 100 atoms): 4,028 to 4,944 s each on 4 vCPUs (AMD EPYC, Intel Xeon).", "r²SCAN+rVV10 relaxation in VASP, 6 runs (97 to 100 atoms): 232 to 399 s each on 16 vCPUs (AMD EPYC, Intel Xeon).", "r²SCAN response to a field in VASP, 4 runs (97 to 100 atoms): 766 to 1,595 s each on 16 vCPUs (AMD EPYC, Intel Xeon).", "r²SCAN+rVV10 force constants in VASP, 4 runs (97 to 100 atoms): 550 to 874 s each on 16 vCPUs (AMD EPYC, Intel Xeon).", "r²SCAN+rVV10 elastic constants in VASP, 6 runs (97 to 100 atoms): 650 to 1,843 s each on 16 vCPUs (AMD EPYC, Intel Xeon).", "HSE06 levels in VASP, 4 runs (97 to 100 atoms): 132 to 432 s each on 16 vCPUs (AMD EPYC, Intel Xeon).", "r²SCAN optical spectrum in VASP, 4 runs (97 to 100 atoms): 400 to 809 s each on 16 vCPUs (AMD EPYC, Intel Xeon).", "melt and quench on the learned potential PET-MAD-S 1.6 (with VASP's single points, to correct its pressure), 2 runs (97 to 100 atoms): 3,298 to 6,639 s each on 4 vCPUs (AMD EPYC, Intel Xeon)."]}